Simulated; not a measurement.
{"formula": "NiPS4", "space_group": "C2/m", "property": "one free layer's structure and bands, and the energy to peel it off the crystal", "method": {"name": "r²SCAN+rVV10", "program": "dft", "known_error": "Layers with moments or a Hubbard U are all but untested against measurement, and in our tests of r²SCAN+rVV10 on others its exfoliation energies lay within the wide scatter of measurements for three crystals and 35% under the one measurement for a fourth, and of gapless layers only graphene has been compared, whose work function it put 0.3 eV too low."}, "notes": ["The layer's values leave out spin–orbit coupling.", "The free layer keeps the order of spins that it has within the crystal, and no other was tried.", "r²SCAN can give a metal moments that the real one lacks, so the layer's may be false, and so may the bands that it has with them.", "The shortest contact between the crystal's layers is S–S.", "The layer was relaxed with about 14 Å of vacuum between its images, keeping its symmetry, and wasn't tested for distortions or unstable vibrations. Its cell is converged to about 0.3% by its stress, with any steps made between relaxations in fixed cells.", "The space group and the ground state are the bulk crystal's, as are the sizes of the errors in the later notes, though their warnings about the method hold for the layer too.", "The remaining notes are on the crystal's structure and ground state.", "Without a U, r²SCAN+rVV10 can turn an insulating sulfide or selenide with moments into a metal, as r²SCAN did GaV₄S₈ in our tests, though most such metals had no gap in HSE06 either.", "r²SCAN+rVV10 can give a metal moments that are too large, or that the real one lacks, and can choose the wrong order."], "caution": "Some of these results are doubtful; see the notes after them.", "structure": {"free_layer": {"layer_group_in_its_standard_setting": "p2/m11", "cell": {"a": 3.249, "b": 5.597, "gamma": 90.0}, "columns": ["element", "x", "y", "height_Å", "moment_within_its_sphere_μB"], "atoms": [["Ni", 0.0, 0.0, 0.0, 0.69], ["P", 0.5, 0.5, 0.0, 0.01], ["S", 0.0, 0.3351, -1.307, 0.03], ["S", 0.5, 0.8222, -1.258, 0.05], ["S", 0.5, 0.1778, 1.258, 0.05], ["S", 0.0, 0.6649, 1.307, 0.03]], "relaxed_in": "r²SCAN+rVV10"}, "bulk_crystal": {"cell": {"a": 12.619, "b": 3.256, "c": 5.602, "beta": 115.15}, "sites": [["Ni", "2a", 0, 0, 0], ["P", "2d", 0, 0.5, 0.5], ["S", "4i", 0.1144, 0, 0.7747], ["S", "4i", 0.3901, 0, 0.716]], "relaxed_in": "r²SCAN+rVV10", "starting_structure": "a calculated one from the Alexandria database"}}, "values": {"exfoliation_energy_meV_per_Å2": 20.1, "exfoliation_energy_meV_per_atom": 61, "layer_band_gap_eV": 0.0, "layer_states_at_fermi_level_per_eV_per_atom": 0.29, "layer_band_overlap_eV": 0.4, "layer_work_function_eV": 5.29, "layer_magnetic_order": "ferromagnetic", "layer_net_moment_μB_per_formula_unit": 0.99, "layer_thickness_between_outermost_nuclei_Å": 2.61, "layer_strain_when_freed_percent": {"least": -0.2, "greatest": -0.1}, "layer_spacing_in_the_crystal_Å": 5.71, "shortest_contact_between_layers_Å": 3.63}, "ground_state": {"method": "r²SCAN+rVV10", "program": "dft", "energy_above_hull_meV_per_atom": 94, "magnetic_order": "ferromagnetic", "kind_of_order_is_decided_in_this_method": false}, "notes_on_the_results": {"notes": ["The layer's bands overlap only slightly, and the method makes gaps too narrow, so the real layer may have one.", "The remaining notes are on the crystal's structure and ground state.", "The magnetic order is undecided, since the lowest states are too close to rank with confidence."]}, "run_times": {"this_property": ["r²SCAN+rVV10 single point, 9 runs (6 atoms, spin-polarised): from 8 s (170 k-points, cell with vacuum) to 63 s (2,040 k-points) on 16 vCPUs, summing to 5.1 min.", "r²SCAN+rVV10 relaxation in a fixed cell, 4 runs (6 atoms, 170 k-points, spin-polarised, cell with vacuum, 4 steps): 12 to 33 s each on 16 vCPUs, summing to 74 s.", "r²SCAN+rVV10 single point with band energies, 4 runs (6 atoms, 170 k-points, spin-polarised, cell with vacuum): from 14 s to 20 s (both of those: bands at 22 k-points) on 16 vCPUs, summing to 66 s.", "Together these used 2.0 vCPU-hours."]}}